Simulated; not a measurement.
{"formula": "Mg5TiZn6", "space_group": "Cmmm", "property": "surface energy and work function", "of": {"face": "(0 1 0)", "termination": "Mg, with MgZn2 at 0.12 Å beneath it as cut"}, "method": {"name": "r²SCAN on a slab", "program": "dft"}, "notes": ["The slab is bare and stoichiometric. A learned potential (PET-OMat) chose its cut and starting positions, from which r²SCAN relaxed it."], "caution": "Some of these results are doubtful; see the notes after them.", "values": {"surface_energy_J_per_m2": null, "work_function_eV": null}, "structure": {"cell": {"a": 4.485, "b": 13.635, "c": 6.608}, "sites": [["Mg", "2a", 0, 0, 0], ["Mg", "4i", 0, 0.3285, 0], ["Mg", "4j", 0, 0.336, 0.5], ["Ti", "2d", 0, 0, 0.5], ["Zn", "4l", 0, 0.5, 0.2515], ["Zn", "8n", 0, 0.1621, 0.2603]], "relaxed_in": "r²SCAN", "starting_structure": "a calculated one from the Alexandria database", "slab": {"atoms": 24, "thickness_A": 13.6, "surface_cell": {"a": 4.49, "b": 6.61, "gamma": 90.0}}}, "ground_state": {"method": "r²SCAN", "program": "dft", "energy_above_hull_meV_per_atom": 64, "magnetic_order": "none"}, "notes_on_the_results": {"notes": ["More than 3.5 Å below the face, neighbouring atoms move 0.6 Å against each other as the slab relaxes, so it may no longer be a piece of this crystal. So its figures are unreliable, and none is given as a value.", "The cut breaks 27.0 Mg–Zn (2.85 Å), 13.5 Mg–Mg (3.10 to 3.24 Å) and 13.5 Zn–Zn (3.28 Å) bonds per nm², for the two new faces together."], "on_the_method": {"known_error": "None applies, since it gives no value."}}, "run_times": {"this_property": ["The learned potential PET-OMat, first guess at the structure, which DFT may not use (12 atoms): 6 s on 4 vCPUs (AMD EPYC).", "The learned potential PET-OMat, screening and relaxations of candidate slabs, 3 runs (at most 96 atoms): from 46 s (1 face) to 6.6 min (14 faces) on 16 vCPUs (AMD EPYC), summing to 9.1 min.", "r²SCAN relaxation in a fixed cell, 4 runs (cell with vacuum): from 16 s (24 atoms, 54 k-points, 5 steps) to 1.9 min (24 atoms, 81 k-points, 4 steps) on 16 vCPUs, summing to 4.3 min.", "r²SCAN single point, 8 runs: from 16 s (12 atoms, 1,040 k-points) to 1.9 min (60 atoms, 36 k-points, cell with vacuum) on 16 vCPUs, summing to 7.9 min.", "Together these used 5.7 vCPU-hours.", "These runs were for 4 cuts of its faces together."]}}